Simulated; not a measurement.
{"formula": "Mg6RhIr2", "space_group": "P-3m1", "property": "orbital make-up of the electronic states", "method": {"name": "r²SCAN, with Löwdin's projections of the states", "program": "our DFT code", "known_error": "In our tests on 61 crystals, our DFT code and VASP agreed within 0.05 eV on a centre and 1 point on a share nine times in ten, but another choice of orbitals often changes a share by 10 to 60% of itself, and typically moves a centre by 0.1 eV, or by 0.3 for an early metal's d and 0.7 for a metal's p."}, "notes": ["Our DFT code projects the states on free atoms' orbitals, made orthogonal by Löwdin's method, and our own script averages over energy, so counts and shares are approximate.", "A shell's centre is the mean energy of the middle 80% of its filled states, over all its element's atoms, and its marks are the means around their 10% and 90% points. Its count includes its share of the bonds, so a formally empty shell has one too.", "Energies are from the Fermi level, and states are counted down to −12 eV. A shell may have gaps between its marks, so its centre is a mean and needn't be a level. Weight in a distant band can pull a mark far out, and the centre too.", "Densities of states are of both spins, and are converged to about 5%, except beside narrow peaks and in dips. Those at the Fermi level are averaged over about 0.1 eV, so beside a steep edge they take in its tail.", "These states are calculated without spin–orbit coupling, which would split Ir 5d."], "caution": "Some of these results are doubtful; see the notes after them.", "values": {"filled_shells": {"Rh 4d": {"electrons_per_atom": 9.0, "centre_eV": -1.89, "lower_mark_eV": -3.4, "upper_mark_eV": -0.9}, "Ir 5d": {"electrons_per_atom": 8.7, "centre_eV": -2.08, "lower_mark_eV": -3.4, "upper_mark_eV": -1.0}}, "states_at_the_fermi_level_per_eV_per_atom": 0.31, "mean_states_per_eV_per_atom_in_ranges_from_the_fermi_level": {"−1.5 to 0 eV": 0.82, "−0.3 to 0 eV": 0.3, "0 to 0.3 eV": 0.29, "0 to 1.5 eV": 0.28}, "shares_at_the_fermi_level_percent": {"Ir 5d": 26, "Rh 4d": 10, "the rest": 63}, "states_at_the_fermi_level_per_eV_per_atom_of_its_element": {"Rh 4d": 0.29, "Ir 5d": 0.37}}, "structure": {"cell": {"a": 4.487, "c": 8.43}, "sites": [["Mg", "2c", 0, 0, 0.2972], ["Mg", "2d", "1/3", "2/3", 0.0904], ["Mg", "2d", "1/3", "2/3", 0.432], ["Rh", "1a", 0, 0, 0], ["Ir", "2d", "1/3", "2/3", 0.7562]], "relaxed_in": "r²SCAN", "starting_structure": "a calculated one from the Alexandria database"}, "ground_state": {"method": "r²SCAN", "program": "our DFT code", "energy_above_hull_meV_per_atom": 22, "magnetic_order": "none"}, "notes_on_the_results": {"notes": ["Within 1.5 eV of the Fermi level the density of states, per eV and atom and averaged over about 0.1 eV, is highest (1.91) at −1.20 eV. It stays above half of that from −2.08 to −0.93 eV, which reaches beyond those 1.5 eV. Within 1.5 eV of the Fermi level it is lowest (0.18) at +0.70 eV.", "The rest of the states lies in shells that aren't named, such as most elements' outer s, or in no orbital, as between the atoms. At the Fermi level it is so large that the named shells are a poor description. Most metals' empty p shells aren't projected on, so their neighbours' counts and shares take in part of that weight."]}, "run_times": {"this_property": ["Our DFT code, r²SCAN single point with density of states (9 atoms, 405 k-points, 2,312-point k-mesh for the density of states): 13 s on 16 vCPUs (AMD EPYC)."]}}